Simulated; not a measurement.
{"formula": "La6NiRuIn2", "space_group": "R-3", "property": "orbital make-up of the electronic states", "method": {"name": "r²SCAN, with Löwdin's projections of the states", "program": "our DFT code", "known_error": "In our tests on 61 crystals, our DFT code and VASP agreed within 0.05 eV on a centre and 1 point on a share nine times in ten, but another choice of orbitals often changes a share by 10 to 60% of itself, and typically moves a centre by 0.1 eV, or by 0.3 for an early metal's d and 0.7 for a metal's p."}, "notes": ["Our DFT code projects the states on free atoms' orbitals, made orthogonal by Löwdin's method, and our own script averages over energy, so counts and shares are approximate.", "A shell's centre is the mean energy of the middle 80% of its filled states, over all its element's atoms, and its marks are the means around their 10% and 90% points. Its count includes its share of the bonds, so a formally empty shell has one too.", "Energies are from the Fermi level, and states are counted down to −12 eV, or −17 for La 5d, In 5s and In 5p. A shell may have gaps between its marks, so its centre is a mean and needn't be a level. Weight in a distant band can pull a mark far out, and the centre too.", "Densities of states are of both spins, and are converged to about 5%, except beside narrow peaks and in dips. Those at the Fermi level are averaged over about 0.1 eV, so beside a steep edge they take in its tail.", "The rest of the states lies in shells that aren't named, such as most elements' outer s, or in no orbital, as between the atoms. Most metals' empty p shells aren't projected on, so their neighbours' counts and shares take in part of that weight.", "The d shell of La is wide enough to take in part of the neighbours' states, so its weight in the filled states and at the Fermi level can be too high.", "The f shell of La is empty in the free atom, so its count is mixed in from other states, and its weight in the filled states and at the Fermi level depends much on the projection.", "These states are calculated without spin–orbit coupling, which would split In 5p."], "values": {"filled_shells": {"La 5d": {"electrons_per_atom": 2.1, "centre_eV": -1.77, "lower_mark_eV": -3.8, "upper_mark_eV": -0.3}, "La 4f": {"electrons_per_atom": 0.2, "centre_eV": -1.63, "lower_mark_eV": -3.0, "upper_mark_eV": -0.2}, "Ni 3d": {"electrons_per_atom": 8.8, "centre_eV": -2.77, "lower_mark_eV": -3.1, "upper_mark_eV": -2.0}, "Ru 4d": {"electrons_per_atom": 7.4, "centre_eV": -2.72, "lower_mark_eV": -3.3, "upper_mark_eV": -1.7}, "In 5s": {"electrons_per_atom": 1.3, "centre_eV": -4.98, "lower_mark_eV": -5.3, "upper_mark_eV": -4.3}, "In 5p": {"electrons_per_atom": 2.4, "centre_eV": -0.92, "lower_mark_eV": -1.9, "upper_mark_eV": -0.2}}, "states_at_the_fermi_level_per_eV_per_atom": 0.83, "mean_states_per_eV_per_atom_in_ranges_from_the_fermi_level": {"−1.5 to 0 eV": 0.89, "−0.3 to 0 eV": 0.74, "0 to 0.3 eV": 0.86, "0 to 1.5 eV": 1.13}, "shares_at_the_fermi_level_percent": {"La 5d": 60, "In 5p": 16, "La 4f": 8, "Ru 4d": 3, "Ni 3d": 1, "the rest": 11}, "states_at_the_fermi_level_per_eV_per_atom_of_its_element": {"La 5d": 0.83, "La 4f": 0.11, "Ni 3d": 0.12, "Ru 4d": 0.24, "In 5s": 0.012, "In 5p": 0.67}}, "structure": {"cell": {"a": 7.726, "c": 18.456}, "sites": [["La", "18f", 0.0008, 0.439, 0.2502], ["Ni", "3a", 0, 0, 0], ["Ru", "3b", 0, 0, 0.5], ["In", "6c", 0, 0, 0.2479]], "relaxed_in": "r²SCAN", "starting_structure": "a calculated one from the Alexandria database"}, "ground_state": {"method": "r²SCAN", "program": "our DFT code", "energy_above_hull_meV_per_atom": 66, "magnetic_order": "none"}, "notes_on_the_results": {"notes": ["Within 1.5 eV of the Fermi level the density of states, per eV and atom and averaged over about 0.1 eV, is highest (1.58) at +1.20 eV. Within 1.5 eV of the Fermi level it is lowest (0.72) at −0.20 eV.", "The remaining notes are on the crystal's structure and ground state.", "The crystal's relaxation began in space group P-1 with 10 atoms in the primitive cell, and ended within 0.03 Å of the higher symmetry of space group R-3."]}, "run_times": {"this_property": ["Our DFT code, r²SCAN single point with density of states (10 atoms, 6×6×6 k-mesh, 11×11×11 k-mesh for the density of states): 85 s on 16 vCPUs (AMD EPYC)."]}}